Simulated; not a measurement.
{"formula": "Cs2NpO2Br4", "space_group": "C2/m", "property": "relaxed structure and formation energy", "method": {"name": "r²SCAN+U (U = 1 eV on Np)", "program": "dft", "known_error": "On 18 oxides and halides of Np and Pu in our tests, each left out of the fit of its elements' energies, it missed measured formation enthalpies by 0.04 eV per atom on average, but, partly against estimated enthalpies, it put some halides 0.05 to 0.27 too low."}, "notes": ["A learned potential took the relaxation's first steps, and DFT finished it. No distortion of lower symmetry was looked for, except any that an order of spins or orbitals brings, so the crystal may be unstable against one.", "The values with spin–orbit coupling rest on a further run, with no atom moved and the spins started along c. All the others leave it out.", "The hull is built from a list of measured and predicted phases of these elements, in the same method. Most of those were relaxed by a learned potential and then loosely by DFT, which in a few left the potential's cell as it was.", "The energies of the metals with a U, and of O₂, F₂ and Cl₂, each have a shift that is fitted to measured formation enthalpies.", "In our tests on halides, partly against estimated enthalpies, the method favoured trivalent Np too much, by up to 0.25 eV per atom, which bears on the energy above the hull.", "The formation energy is relative to bcc Cs, Np's fitted energy, O₂'s fitted energy and solid Br₂.", "The moments on neptunium are the spins alone, without the orbital moment, which opposes the spin and is usually as large or larger. The real moments on neptunium, and their order, may be quite different, or they may vanish.", "Neptunium has no stable isotope, so this crystal is radioactive.", "The formation energy isn't corrected for spin–orbit coupling.", "In our tests on NpO₂ and PuO₂, the gap in r²SCAN+U was 0.9 to 1.4 eV too narrow (against the measured gaps in McCleskey et al., J. Appl. Phys. 113, 013515, 2013).", "With spin–orbit coupling a gap in r²SCAN+U is usually too narrow, so it needn't be nearer the real one than the gap without.", "r²SCAN+U can choose the wrong magnetic order, or give one to a crystal that really has none."], "caution": "Some of these results are doubtful; see the notes after them.", "values": {"formation_energy_eV_per_atom": -2.133, "energy_above_hull_meV_per_atom": 28, "band_gap_eV": 1.55, "gap_is_direct": false, "least_direct_gap_eV": 1.59, "density_g_per_cm3": 4.7, "volume_Å3_per_atom": 33.57, "magnetic_order": "ferromagnetic", "kind_of_order_is_decided_in_this_method": false, "net_moment_μB_per_formula_unit": 1.0, "band_gap_with_spin_orbit_eV": 1.33, "dimensions_of_bonding": 3, "is_polar": false, "nearest_neighbours_Å": {"Np–O": 1.75, "Np–Br": 2.83, "Cs–O": 3.5}, "neighbours": {"Cs": "3 O (1 at 3.50 and 2 at 4.12 Å) and 8 Br at 3.72 to 3.83 Å [1 more O at 4.74 Å]", "Np": "2 O at 1.75 Å (180° apart) and 4 Br at 2.83 Å [NpO₂Br₄ octahedron, uneven bonds]", "O": "1 Np at 1.75 Å and 3 Cs (1 at 3.50 and 2 at 4.12 Å)", "Br": "1 Np at 2.83 Å and 4 Cs at 3.72 to 3.83 Å"}, "lowest_mixture_of_other_formulas": [{"formula": "CsBr3", "space_group": "Pnma", "share_of_atoms": 0.444, "formation_energy_eV_per_atom": -1.103, "structure_is_from": "the Materials Project"}, {"formula": "NpO2", "space_group": "Fm-3m", "share_of_atoms": 0.333, "formation_energy_eV_per_atom": -3.662, "structure_is_from": "the Materials Project"}, {"formula": "CsBr", "space_group": "Pm-3m", "share_of_atoms": 0.222, "formation_energy_eV_per_atom": -2.027, "structure_is_from": "the Materials Project"}], "energy_above_that_mixture_meV_per_atom": 28}, "structure": {"cell": {"a": 12.431, "b": 8.078, "c": 6.14, "beta": 101.51}, "sites": [["Cs", "4i", 0.3329, 0, 0.6772], ["Np", "2a", 0, 0, 0], ["O", "4i", 0.1125, 0, 0.2235], ["Br", "8j", 0.1014, 0.253, 0.7952]], "relaxed_in": "r²SCAN+U (U = 1 eV on Np)", "before_relaxation": {"source": "a calculated one, made by putting other elements into a structure from the Materials Project or the Crystallography Open Database and relaxing it with the learned potential PET-OMat", "space_group": "C2/m", "cell": {"a": 12.796, "b": 8.238, "c": 6.216, "beta": 97.38}, "sites": [["Cs", "4i", 0.337, 0, 0.6938], ["Np", "2a", 0, 0, 0], ["O", "4i", 0.1061, 0, 0.2173], ["Br", "8j", 0.1026, 0.249, 0.7929]]}}, "notes_on_the_results": {"notes": ["One compound that might be among its lowest competing phases, Cs₇Np₃O₆Br₁₂ (structure by analogy, space group I-43d, with 56 atoms in its primitive cell), went uncalculated, so the energy above the hull may be too low.", "Another state ties with parallel spins, which are shown by convention.", "The lowest orders that were compared lie within 1 meV per magnetic atom of each other, so in this method the crystal would order only below about 10 K, if at all, unless other pairs of spins couple more strongly.", "Another structure of this formula, one built by analogy with a form of Cs₂UO₂Br₄, in space group P2_1/c, lies 10 meV per atom below the crystal. That structure has a formation energy of −2.143 eV per atom and 34.5 Å³ per atom, and is listed with 18 atoms in its primitive cell. On its own mesh of k-points, that structure's gap is 1.8 eV in r²SCAN+U (a full calculation may find another magnetic order, and a gap that differs by about 1 eV).", "The magnetic order is undecided, since the lowest states are too close to rank with confidence.", "The gap depends on the order: in r²SCAN+U and on the same k-points, another state, with opposed spins and no net moment, has a gap that is 0.07 eV wider.", "Occupations of the f shells' natural orbitals, out of 1 for each spin, with U = 1 eV on Np: Np, majority 1.00, 0.64, 0.31 × 2, 0.13, 0.12, 0.05 and minority 0.60, 0.26 × 2, 0.09, 0.08, 0.05, 0.00. These 5f orbitals are found without spin–orbit coupling, which would mix them, so the real states are combinations of them.", "The electrons with a U may settle in several states, and this is the lowest that a search found in this cell.", "The band gap is indirect, from the zone-boundary point k = (1, 0, 0) to the zone-boundary point k = (0.5, 0.5, 0). Both edges of the gap belong to the majority spin. The least direct gap within one spin lies at a point near k = (0, 0.55, 0). Here k is in the reciprocal axes of the conventional cell."]}, "run_times": {"relaxation_and_ground_state": ["The learned potential PET-OMat, first guess at the structure, which DFT may not use (9 atoms): 8 s on 4 vCPUs (AMD EPYC).", "r²SCAN+U single point, 13 runs: from 10 s (9 atoms, 24 k-points, light settings) to 39 s (9 atoms, 30 k-points, spin-polarised) on 4 vCPUs (Intel Xeon), summing to 5.5 min.", "r²SCAN+U single point, 6 runs (spin-polarised): from 15 s (18 atoms, 16 k-points, light settings) to 52 s (18 atoms, 96 k-points) on 16 vCPUs (Intel Xeon), summing to 2.7 min.", "r²SCAN+U search for the lowest filling of the orbitals, 2 runs (9 atoms, 9 k-points, spin-polarised, light settings): 12 to 13 s each on 4 vCPUs (Intel Xeon).", "r²SCAN+U relaxation (9 atoms, 30 k-points, spin-polarised, 8 steps): 31 s on 16 vCPUs (AMD EPYC).", "r²SCAN+U single point with band energies, 2 runs (9 atoms, 192 k-points, spin-polarised): 37 s (bands at 77 k-points) and 40 s (bands at 30 k-points) on 16 vCPUs (Intel Xeon).", "r²SCAN+U single point with band energies (9 atoms, 24 k-points, bands at 18 k-points, spin-polarised): 48 s on 4 vCPUs (Intel Xeon).", "r²SCAN+U+SOC single point with band energies, 2 runs (9 atoms, 24 k-points): 73 s (bands at 18 k-points) and 7.3 min (with a search for the band edges over many further k-points) on 16 vCPUs (Intel Xeon).", "Together these used 3.9 vCPU-hours."]}}